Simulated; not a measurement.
{"step": "MoO2Br2* → MoOBr2* + O*", "face": "Mo₅Si₃(110)", "about": "Part of a network of reactions for the thermal atomic layer deposition of Mo5Si3 on itself. The slab was cut from the crystal at rev-vdW-DF2's lattice (a = 9.661, c = 4.905 Å), and is 6.8 Å thick, with its lowest 39% of atoms held and Si outermost. In rev-vdW-DF2 it had the lowest surface energy of 18 endings of 3 low-index faces that aren't polar, each in its smallest cell, at chemical potentials midway between those of the film's equilibria with its two neighbouring solids. In rev-vdW-DF2's tests of this slab with Cl, CO and an adatom, a finer k-mesh than the energies' moved an energy of adsorption by up to 0.01 eV (0.7%), a wider cell (where the site was the same) by 0.010 eV (0.5%), and more held layers by 0.11 eV (5.8%), where the percentages are of those energies' mean size.", "method": "Plane-wave PAW DFT in our DFT code. rev-vdW-DF2 made the structures and vibrations, from starts that learned potentials proposed, and r²SCAN+rVV10, optB88-vdW and RPBE are single points on those structures. optB88-vdW is close kin to rev-vdW-DF2, so their agreement shows little, and RPBE has no dispersion, so it binds large fragments too weakly. A star marks what is adsorbed. Each fragment is alone in its cell on a clean face, where a film that grows is crowded and rough. Energies are electronic, with no zero-point energy unless they say so. The slab is Mo30Si24, with its lowest 21 atoms held, in a cell of 1.01 nm² by 22.5 Å, with a dipole correction. Its k-mesh is 2×2 shifted for structures and 3×3 for energies, which are extrapolated from a Gaussian smearing of 0.2 eV. Each energy had a search for lower electronic states. rev-vdW-DF2's also tested for a magnet, and the other methods have spin only where it found one. Wavenumbers are with the slab held still, so by the reduced mass the stretch of a bond to one of its atoms is too low, by up to about half where that atom is much the lighter. Reactants and products are each at their lowest found, and apart, from runs that aren't among those timed here. For a metal complex that any cycle doses, a whole silane, H2, O2, O3 and N2O, that is only among the forms in which it lands from the gas. Free molecules and solids were relaxed in rev-vdW-DF2 too, in cells and meshes of their own, and each method has one cutoff for them and the slab. Atoms count as bonded within 1.22 times the sum of their covalent radii plus 0.1 Å, and hollows of different stacking aren't told apart.", "search": "The learned potential PET-MAD began 18 scans and 40 guesses with the bonds half made, and refined the lowest, which it also tried at 24 other places. Another learned potential climbed from 32 copies of the lowest tops. DFT tried 2 of the lowest paths, and a lower one may exist. Moves between sites and conformers are taken to be faster than the step. One calculator jumped between all these structures, which is the likely cause of any warning on its trajectory's energy.", "known_errors": ["Against 15 barriers of small molecules on Ru, Rh, Ir and NiAl, derived from measurements (three are those of functionals that match molecular beams, one of them RPBE), the mean absolute error was 0.41 eV (46% of the mean size) in rev-vdW-DF2, 0.50 (55%) in r²SCAN+rVV10, 0.35 (39%) in optB88-vdW and 0.16 (18%) in RPBE. On average rev-vdW-DF2 put the 7 from the gas 0.56 eV (77%) too low, the 5 splittings on the surface 0.29 eV (31%) too low and the 3 recombinations 0.28 eV (22%) too high. In rev-vdW-DF2, 29 differences between them of over 0.2 eV (0.87 on average) were 58% off, and 86% had the right sign. So rev-vdW-DF2 missed our pass mark (0.2 eV and 25%, with differences under 50% off and 85% right in sign). RPBE met it. Trends between faces are barely tested. No measured case had a halogen, a precursor or a large ligand, or was on Mo or a silicide.", "In all 26 whole reactions that were checked against tabulated enthalpies (of metal halides, carbonyls and RuO₄), all four methods put the way from the gaseous precursor to the film too far uphill, by a mean 1.6 to 1.9 eV a molecule (47% to 57% of the mean size). Their spread doesn't show this error, and how it's shared among the steps is unknown.", "A random 162 steps were searched again on PET-MAD alone, about three times as hard and from another seed. In rev-vdW-DF2 its top was over 0.1 eV lower (about 14% of a typical barrier) in 24, and that much higher in 11. Only 10 of the lower ones were converged saddles that lead to the products, and those were at most 0.5 eV lower.", "As a test of the program alone, VASP made r²SCAN+rVV10 single points on the same structures for 1099 steps of smaller fragments without spin. Its barriers differed from our DFT code's by a mean 0.004 eV (0.6% of their mean size), and by at most 0.03."], "outcome": "The top is a saddle that was converged on DFT's forces, with a negative curvature along its mode. DFT relaxations from its two sides gave the structures before and after it. Those could stop at 0.05 eV/Å, so either may be a shelf and no true minimum.", "top_above_the_reactants_eV": {"rev-vdW-DF2": 0.4, "r²SCAN+rVV10": 0.45, "optB88-vdW": 0.39, "RPBE": 0.4, "range": "0.06 eV, 15% of their mean size (0.06 eV without RPBE)"}, "top_above_the_free_molecule_eV": {"rev-vdW-DF2": -2.55, "r²SCAN+rVV10": -2.88, "optB88-vdW": -2.45, "RPBE": -0.56, "range": "2.32 eV, 110% of their mean size (0.43 eV without RPBE)", "signs": "agree"}, "reaction_energy_eV": {"rev-vdW-DF2": -1.03, "r²SCAN+rVV10": -1.1, "optB88-vdW": -1.04, "RPBE": -1.03, "range": "0.07 eV, 7% of their mean size (0.07 eV without RPBE)", "signs": "agree"}, "rates": {"about": "By transition-state theory, at kT/h over the highest in free energy of the top and the two sides, with no tunnelling, diffusion or count of equivalent paths. Where two fragments meet, a constant is per site, and is to be multiplied by both coverages. The adsorbate's atoms vibrate harmonically on a rigid slab, with imaginary modes and those under 50 cm⁻¹ raised to that, which understates the entropy of what is loosely bound.", "°C": [200, 300, 400], "forward": {"rev-vdW-DF2_zero_point_change_to_the_top_eV": -0.03, "rev-vdW-DF2_prefactor_over_the_top_at_300_°C_per_s": "9.3e+12", "log10_rate_constant_per_s": {"rev-vdW-DF2": [9.0, 9.7, 10.2], "r²SCAN+rVV10": [8.5, 9.3, 9.9], "optB88-vdW": [9.1, 9.8, 10.3], "RPBE": [9.0, 9.8, 10.3], "range": [0.6, 0.5, 0.4], "range_without_RPBE": [0.6, 0.5, 0.4]}}, "backward": {"rev-vdW-DF2_zero_point_change_to_the_top_eV": -0.03, "rev-vdW-DF2_prefactor_over_the_top_at_300_°C_per_s": "1.0e+13", "log10_rate_constant_per_s": {"rev-vdW-DF2": [-2.1, 0.6, 2.5], "r²SCAN+rVV10": [-3.2, -0.4, 1.6], "optB88-vdW": [-2.1, 0.6, 2.5], "RPBE": [-1.9, 0.7, 2.6], "range": [1.3, 1.1, 1.0], "range_without_RPBE": [1.1, 1.0, 0.9]}}, "from_the_gas": {"about": "Of an ideal gas that is trapped at every collision, and then either leaves or takes this step, on 15 sites a nm².", "collisions_per_site_and_s_at_10_Pa": [4800.0, 4300.0, 4000.0], "log10_chance_per_collision": {"rev-vdW-DF2": [0.0, 0.0, 0.0], "r²SCAN+rVV10": [0.0, 0.0, 0.0], "optB88-vdW": [0.0, 0.0, 0.0], "RPBE": [-0.8, -1.6, -2.2], "range": [0.8, 1.6, 2.2], "range_without_RPBE": [0.0, 0.0, 0.0]}}}, "in_rev-vdW-DF2": {"apart": {"MoO2Br2*": "Mo to 3 Mo and 3 Si; Br to 2 Mo (×2); O to 1 Si (×2)", "MoOBr2*": "Mo to 3 Mo and 3 Si; Br to 2 Mo (×2); O to 1 Si", "O*": "O to 2 Mo and 1 Si"}, "along_the_path": {"before": {"eV_against_the_top_on_the_structures_mesh": -0.39, "parting_Mo1–O5_Å": 2.0, "bonded": "Mo to 3 Mo and 3 Si; Br to 2 Mo (×2); O to 1 Si (×2)"}, "top": {"eV_against_the_top_on_the_structures_mesh": 0.0, "parting_Mo1–O5_Å": 2.38, "bonded": "Mo to 3 Mo and 3 Si; Br to 2 Mo (×2); O to 1 Si; O to 2 Si"}, "after": {"eV_against_the_top_on_the_structures_mesh": -0.87, "parting_Mo1–O5_Å": 3.5, "bonded": "Mo to 3 Mo and 3 Si; Br to 2 Mo (×2); O to 1 Si; O to 2 Si"}}, "at_the_top": {"bonds_to_the_slab_Å": {"Mo1–Si(s)": [2.46, 2.61, 2.65], "Mo1–Mo(s)": [2.71, 2.94, 3.19], "Br2–Mo(s)": [2.65, 2.74], "Br3–Mo(s)": [2.68, 2.73], "O4–Si(s)": [1.67], "O5–Si(s)": [1.65, 2.15]}, "own_bonds_Å": {"Mo1–Br2": 2.75, "Mo1–Br3": 2.63, "Mo1–O4": 1.99, "Mo1–O5": 2.38}, "bader_charge_e": -2.7, "bader_charges_e": {"Mo1": 0.89, "Br2": -0.43, "Br3": -0.43, "O4": -1.31, "O5": -1.41}, "work_function_eV": {"clean": 4.92, "with_it": 4.95}, "d_band_centre_of_the_bonded_atoms_when_clean_eV": -0.34, "largest_move_of_a_slab_atom_Å": 0.45, "wavenumbers_cm-1": "217i 79 91 103 116 141 149 160 176 204 221 261 465 637 675", "structure_Å": "Mo1 0.00 0.00 0.72; Br2 0.64 -2.60 1.37; Br3 -2.54 0.24 1.36; O4 1.77 0.28 1.59; O5 -0.17 2.30 1.34; Mo(s) 0.69 0.52 -1.86; Si(s) -0.99 -1.37 -1.07; Mo(s) -1.96 1.39 -0.99; Mo(s) 1.81 -2.04 -0.93; Si(s) 2.52 0.55 0.13; Si(s) 0.82 2.37 0.01; Mo(s) -0.04 -4.01 -0.88; Mo(s) -3.68 -0.62 -0.97; Si(s) -1.32 3.62 0.09"}}, "doubts": ["Some of these results are doubtful; see the notes after them."], "notes_on_the_results": {"doubts": ["On PET-MAD the molecule broke as it landed in 65 of 112 tries, so it probably also has a faster way to split than this one."]}, "run_times": ["a search for a fragment's poses with the learned potential PET-MAD (59 atoms): 894 s on 16 vCPUs (AMD EPYC).", "a search for a step's saddles with the learned potential PET-MAD (59 atoms): 1,280 s on 16 vCPUs (Intel Xeon).", "rev-vdW-DF2 search for a saddle and its ends in our DFT code, with the learned potential PET-MAD choosing the steps (59 atoms): 942 s on 16 vCPUs (Intel Xeon).", "rev-vdW-DF2 relaxation of a slab in our DFT code (54 atoms): 20 s on 16 vCPUs (AMD EPYC).", "rev-vdW-DF2 single point on a slab in our DFT code, with a search for lower electronic states, 3 runs (54 to 59 atoms): 14 to 210 s each on 16 vCPUs (AMD EPYC, Intel Xeon).", "r²SCAN+rVV10 single point on a slab in our DFT code, with a search for lower electronic states, 2 runs (54 to 59 atoms): 105 to 135 s each on 16 vCPUs (Intel Xeon).", "optB88-vdW single point on a slab in our DFT code, with a search for lower electronic states, 2 runs (54 to 59 atoms): 19 to 38 s each on 16 vCPUs (AMD EPYC).", "RPBE single point on a slab in our DFT code, with a search for lower electronic states, 2 runs (54 to 59 atoms): 16 to 46 s each on 16 vCPUs (AMD EPYC, Intel Xeon).", "searches for saddles and their ends with a learned potential, and not DFT (59 atoms): 47 s on one shared H100.", "rev-vdW-DF2 force constants of an adsorbate by finite differences in our DFT code (59 atoms): 589 s on 16 vCPUs (Intel Xeon)."]}